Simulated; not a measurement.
{"formula": "NiAl2S4", "space_group": "P4_122", "property": "electric field gradients and quadrupole couplings", "method": {"name": "r²SCAN", "program": "our DFT code", "known_error": "In our tests on 74 crystals, none a known magnet or with a U, 83 quadrupole couplings lay typically 10% from the measured ones, but small ones can be far off, and in four salts with nearly degenerate d orbitals Fe's Mössbauer splittings were mostly 1.6 to 3 times too large."}, "notes": ["The gradients are for atoms at rest. Vzz is the tensor's principal value of largest size. A coupling is the size of eQVzz/h, for the isotope's tabulated quadrupole moment Q (Stone, IAEA, INDC(NDS)-0833, 2021). A site's number counts its element's sites in the structure's order.", "The gradient at Ni is less sure than the known error says. In our repeats of gradients over 0.3 × 10²¹ V/m² that passed our other checks, our DFT code's and VASP's sizes differed by over a quarter at 17 of 48 sites of Ni and 12 of 44 of Ir, against 4% of all others.", "The gradients are those of the magnetic state, whose order, uneven filling of the orbitals or slight distortion can give a site a gradient or an asymmetry that the structure's symmetry forbids. Where it makes a site's atoms differ, the largest is given. An NQR line leaves out the hyperfine field of that order, which would split it.", "The remaining notes are on the crystal's structure and ground state.", "r²SCAN can choose the wrong magnetic order, or give one to a crystal that really has none."], "caution": "Some of these results are doubtful; see the notes after them.", "values": {"sites": {"Ni": {"Vzz_1e21_V_per_m2": 0.56, "asymmetry": 0.82, "isotope": "61Ni", "quadrupole_coupling_size_MHz": 2.2, "highest_NQR_line_MHz": 1.22}, "Al1": {"Vzz_1e21_V_per_m2": 0.21, "asymmetry": 0.96, "Vzz_axis": "at 84° to its shortest bond (to S)", "isotope": "27Al", "quadrupole_coupling_size_MHz": 0.736, "highest_NQR_line_MHz": 0.196}, "Al2": {"Vzz_1e21_V_per_m2": -0.5, "asymmetry": 0.96, "Vzz_axis": "at 35° to its shortest bond (to S)", "isotope": "27Al", "quadrupole_coupling_size_MHz": 1.78, "highest_NQR_line_MHz": 0.473}, "S1": {"Vzz_1e21_V_per_m2": 5.66, "asymmetry": 0.24, "isotope": "33S", "quadrupole_coupling_size_MHz": 9.5, "highest_NQR_line_MHz": 4.8}, "S2": {"Vzz_1e21_V_per_m2": 5.51, "asymmetry": 0.23, "isotope": "33S", "quadrupole_coupling_size_MHz": 9.25, "highest_NQR_line_MHz": 4.67}}}, "structure": {"cell": {"a": 7.008, "c": 9.946}, "sites": [["Ni", "4a", 0, 0.2463, 0], ["Al", "4b", 0.5, 0.2421, 0], ["Al", "4c", 0.2505, 0.2505, 0.375], ["S", "8d", 0.0134, 0.2495, 0.7574], ["S", "8d", 0.2509, 0.4825, 0.9919]], "relaxed_in": "r²SCAN", "starting_structure": "a calculated one from the Open Quantum Materials Database"}, "ground_state": {"method": "r²SCAN", "program": "our DFT code", "energy_above_hull_meV_per_atom": 0, "magnetic_order": "antiferromagnetic"}, "notes_on_the_results": {"notes": ["By Löwdin's projections, Al1's p orbital along the axis of Vzz holds 0.56 electrons, and the two across it 0.57 each on average; Al2's p orbital along the axis of Vzz holds 0.53 electrons, and the two across it 0.52 each on average. These counts move charge from anions to cations, so they compare only between sites with like neighbours, and to about 0.03 electron. In our tests an imbalance of under 0.2 electron followed the gradient poorly.", "Where the asymmetry is near 1, Vzz's sign and axis say little.", "The remaining notes are on the crystal's structure and ground state.", "Without a U, the gap in r²SCAN of a compound with moments on an open d shell can be several times too narrow."]}, "run_times": {"this_property": ["Our DFT code, r²SCAN single point with electric field gradients (56 atoms, 48 k-points, spin-polarised): 2.6 min on 16 vCPUs (Intel Xeon).", "Our DFT code, r²SCAN single point (56 atoms, 48 k-points, spin-polarised): 2.0 min on 16 vCPUs (AMD EPYC).", "Together these used 75 vCPU-minutes."]}}